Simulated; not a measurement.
{"formula": "TeS2", "space_group": "P-3m1", "property": "band gap", "method": {"name": "HSE06, without phonons or spin–orbit coupling, but for the values that name the coupling", "program": "our DFT code", "known_error": "In our tests on 27 semiconductors to which it gave under 1 eV, HSE06 missed the measured gap by 0.2 eV on average."}, "notes": ["The change that spin–orbit coupling makes to the gap is from HSE06 made self-consistent with it.", "In our tests on 16 gaps under 4 eV, HSE06 with the coupling was 0.2 eV narrower than measured on average, and it can be 1 eV narrower in an ionic crystal."], "structure": {"cell": {"a": 3.795, "c": 5.901}, "sites": [["Te", "1a", 0, 0, 0], ["S", "2d", "1/3", "2/3", 0.2624]], "relaxed_in": "r²SCAN+rVV10", "starting_structure": "a calculated one from the Open Quantum Materials Database"}, "values": {"band_gap_eV": 0.68, "gap_type": "indirect", "valence_top_at": "H", "conduction_bottom_at": "A", "least_direct_gap_eV": 0.84, "least_direct_gap_at": "A", "band_gap_with_spin_orbit_eV": 0.57, "least_direct_gap_with_spin_orbit_eV": 0.72}, "ground_state": {"method": "r²SCAN+rVV10", "program": "our DFT code", "energy_above_hull_meV_per_atom": 85, "band_gap_eV": 0.37, "band_gap_with_spin_orbit_eV": 0.28, "magnetic_order": "none"}, "repeats": [{"of": "relaxation and ground state", "report": ["VASP relaxed TeS₂ again in r²SCAN+rVV10, from our DFT code's structure but with its own starting spins, with VASP's own PAW files and energies of the elements. Our DFT code's values are in brackets.", "It has space group P-3m1, with a = 3.798 Å (3.795 Å), c = 5.895 Å (5.901 Å).", "Formation energy: 0.081 eV per atom (0.085).", "Volume: 24.54 Å³ per atom (24.54).", "Gap in HSE06: 0.68 eV (0.68).", "Gap in r²SCAN+rVV10: 0.36 eV (0.37).", "For the gap, VASP ran HSE06 on a coarse k-mesh. Its gap is corrected by the change in our DFT code's from that mesh to the ground state's, which is under 0.01 eV."], "run_times": {"this_calculation": ["The learned potential PET-OMat, finite-difference Hessian to precondition DFT's relaxation, 2 runs (3 atoms): 8 to 9 s each on 4 vCPUs (AMD EPYC).", "Our DFT code, HSE06 single point with band energies (3 atoms, 36 k-points, bands at 2 k-points): 5 s on 16 vCPUs (AMD EPYC)."]}}], "notes_on_the_results": {"notes": ["The remaining notes are on the crystal's structure and ground state.", "Another structure of this formula, one built by analogy with a form of TeSe₂, in space group C2, whose strongest bonds, judged by their lengths, form chains, lies 33 meV per atom below the crystal."]}, "run_times": {"this_property": ["Our DFT code, HSE06 single point with band energies, 2 runs (3 atoms): 6 s (75 k-points, bands at 2 k-points) and 11 s (240 k-points, bands at 3 k-points) on 16 vCPUs (AMD EPYC).", "Our DFT code, HSE06+SOC single point with band energies (3 atoms, 75 k-points, bands at 2 k-points): 25 s on 16 vCPUs (AMD EPYC).", "Together these used 11 vCPU-minutes."]}}